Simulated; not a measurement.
{"formula": "InAl2Sb3", "space_group": "Cc", "property": "point defect", "of": {"defect": "interstitial H"}, "method": {"name": "DD-RSH-CAM supercell at one k-point, with the atoms held where r²SCAN+rVV10 left them after a search in PBEsol, and corrected for its size", "program": "Our DFT code for the hybrid's energies, with VASP 6.6.1 for the search and the defect's orbitals, our DFT code for the band gap and the permittivities, and pydefect 0.10.1 for the correction", "known_error": "Hydrogen's levels were 0.13 eV from measured ones on average in eight semiconductors. Those checks against measurement, and any on this hybrid's levels in the notes, took its energies from VASP, and weren't repeated with our DFT code's, which are used here."}, "notes": ["Charges from +1 to −1 were calculated, in a supercell of 48 atoms whose images lie 11.7 Å apart. There, at one mean-value k-point, away from Γ, VASP relaxed eleven defect structures with PBEsol, and then, with r²SCAN+rVV10, the best at each charge that the defect held. A relaxation stops, often at its first step in the second functional, once it is predicted to gain under 4 meV more in the first or 8 meV in the second, and that gain is counted. One that runs out of steps may have up to 50 meV left. The size correction (after Kumagai and Oba) uses a static permittivity of 12.8 to 12.9 by axis.", "Only its likeliest places were calculated, so a lower one may have been missed. Only the nearest neighbours are listed, so longer bonds may be left out.", "The remaining notes are on the crystal's structure and ground state.", "The gap in r²SCAN+rVV10 is typically 20 to 30% too narrow, by our tests.", "With spin–orbit coupling a gap in r²SCAN+rVV10 is usually too narrow, so it needn't be nearer the real one than the gap without."], "values": {"host_band_gap_eV": 1.66, "stable_charges": [1, -1], "transition_levels": [{"charges": "+1/-1", "above_valence_band_eV": 0.63, "below_conduction_band_eV": 1.04}]}, "structure": {"cell": {"a": 7.675, "b": 13.308, "c": 7.675, "beta": 109.31}, "sites": [["In", "4a", 0, 0.0856, 0], ["Al", "4a", 0.0003, 0.253, 0.5006], ["Al", "4a", 0.0006, 0.4171, 1.0001], ["Sb", "4a", 0.1111, 0.4177, 0.3686], ["Sb", "4a", 0.1311, 0.2583, 0.8701], ["Sb", "4a", 0.1344, 0.0909, 0.3869]], "relaxed_in": "r²SCAN+rVV10", "starting_structure": "a calculated one from the Alexandria database"}, "ground_state": {"method": "r²SCAN+rVV10", "program": "our DFT code", "energy_above_hull_meV_per_atom": 1, "magnetic_order": "none"}, "notes_on_the_results": {"notes": ["VASP then ran DD-RSH-CAM on three of the defect's structures and on the perfect cell, with the atoms held. Those are the states that were stable in r²SCAN or might become so, and the hybrid hasn't tested any other charge. The valence-band top is the perfect cell's highest level, moved by r²SCAN's step from its k-point to the true top, and the gap of 1.7 eV is DD-RSH-CAM's by our DFT code. These values leave out spin–orbit coupling, which narrows the ground state's gap by 0.21 eV. DD-RSH-CAM's share of exact exchange falls from 100% at short range to 9% at long range, which is the inverse of the crystal's electronic permittivity, and is half way between at 0.4 Å. Our DFT code then ran each of VASP's DD-RSH-CAM supercells again, with its own PAW files, starting from VASP's spins, and sought no other spin. The hybrid's energies and forces, the potentials for its size corrections and the perfect cell's levels are all our DFT code's. VASP's runs give only the shapes and heights of the defect's orbitals, which decide whether a state counts, and the atoms' shares of the spin.", "As the Fermi level rises through the gap, the defect's charge goes from +1 to −1. (+1/−1) lies 0.63 eV above the valence-band top and 1.04 eV below the conduction-band bottom. It takes more than one electron at once (negative U), and there the charge 0 lies 0.55 eV higher.", "Counting from the valence-band top, the study from r²SCAN+rVV10's energies, in HSE06's gap of 1.6 eV, has (+1/−1) at 0.54 eV. That puts (+1/−1) 1.08 eV below HSE06's conduction-band bottom.", "At a charge of +1, it has 1 Sb at 1.77 Å and 1 In at 2.03 Å. At a charge of −1, it has 2 Al at 1.79 to 1.88 Å, and 2 Al atoms have moved 0.6 to 0.7 Å towards it."]}, "run_times": {"this_property": ["Our DFT code, r²SCAN DFPT permittivity and Born charges with their ground state (12 atoms, 4×4×4 k-mesh, 6×6×6 k-mesh for the density and further k-points of its own for the field's response): 3.2 min on 16 vCPUs (AMD EPYC).", "Our DFT code, RPA@r²SCAN dielectric matrix at one q-point with its ground state (12 atoms, 1 k-point, 1,543 empty bands, 150 eV screening cutoff): 36 s on 16 vCPUs (AMD EPYC).", "Our DFT code, DD-RSH-CAM single point (12 atoms, 36 k-points): 2.7 min on 16 vCPUs (AMD EPYC).", "Our DFT code, DD-RSH-CAM's screened stand-in single point with band energies (12 atoms, 36 k-points, bands at 2 k-points): 3.0 min on 16 vCPUs (AMD EPYC).", "Our DFT code, r²SCAN single point, 2 runs (12 atoms): 11 s (3×3×3 k-mesh) and 29 s (5×5×5 k-mesh) on 4 vCPUs (AMD EPYC).", "Our DFT code, r²SCAN single point with band energies (12 atoms, 3×3×3 k-mesh, bands at 72 k-points): 20 s on 16 vCPUs (AMD EPYC).", "Our DFT code, r²SCAN single point with band energies, 3 runs (12 atoms): from 13 s (3×3×3 k-mesh, bands at 8 k-points) to 20 s (4×4×4 k-mesh, bands at 4 k-points) on 4 vCPUs (AMD EPYC), summing to 53 s.", "Our DFT code, HSE06 single point with band energies (12 atoms, 36 k-points, bands at 2 k-points): 2.5 min on 16 vCPUs (AMD EPYC).", "Our DFT code, r²SCAN DFPT Γ-point phonons, permittivity and Born charges with their ground state (12 atoms, 4×4×4 k-mesh, 6×6×6 k-mesh for the density and further k-points of its own for the field's response): 7.3 min on 16 vCPUs (AMD EPYC).", "pydefect, finite-size charge corrections, 15 runs: 2 to 4 s each on 4 vCPUs (AMD EPYC), summing to 47 s.", "Our DFT code, DD-RSH-CAM single point of a supercell, 4 runs (1 k-point): from 8.0 min (48 atoms) to 16 min (49 atoms, spin-polarised) on 4 vCPUs (Intel Xeon), summing to 44 min.", "Its runs, timed or not, include those on the perfect crystal, and the semilocal search for the defect's structures."]}}